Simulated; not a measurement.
{"reaction": "SiH2(NMe2)2 + NH3 → SiH(NH2)(NMe2)2 + H2", "what": "Exchange of H in bis(dimethylamino)silane with NH3, in the gas", "ligands": {"NMe2": "dimethylamido", "NH2": "amido"}, "about": "Each species is calculated as one uncharged molecule in vacuum, in its lowest form found, whatever its form in a real solid, liquid or vapour. Molecules are chosen to fill series, and some have never been made.", "series": ["Exchange of H in SiH2Z2 with NH3, in the gas", "Exchange of H in SiH2(NMe2)2 with a co-reactant, in the gas"], "method": {"program": "The DFT code, in Gaussian basis sets, with all electrons and scalar relativity (X2C).", "structures": "Shapes, conformers and spins were searched with the learned potential OrbMol-v2. The lowest few of each spin were then relaxed in PBE0-D3(BJ), which also gave the harmonic vibrations. That used x2c-TZVPPall on C and H, and the energies' basis on other atoms.", "energies": "Single points on those structures, each with a search for lower electronic states, in x2c-TZVPPall (quadruple zeta from K on) with added diffuse functions, and with no counterpoise correction. Open shells are unrestricted, and so is a singlet where that lowers it. Each species has the spin that is lowest in ωB97M-V, which is the main method. ωB97M(2) is a double hybrid.", "CCSD(T)": "On restricted Hartree–Fock orbitals, in x2c-TZVPPall, plus MP2's change on going to x2c-QZVPPall with added diffuse functions. Hf to Hg instead have cc-pwCVTZ-PP and cc-pwCVQZ-PP, with core potentials. The valence is correlated, with any shells just under it, and the rest is frozen. It isn't extrapolated to a complete basis.", "thermal_terms": "An ideal gas at 1 bar, of rigid rotors with PBE0-D3(BJ)'s unscaled harmonic vibrations. The entropy of modes under about 100 cm⁻¹ is damped by Grimme's formula. Only one conformer counts, so entropies and free energies of floppy molecules are rough. All the methods share these terms, and the spin–orbit shift.", "charges_and_bond_orders": "Intrinsic charges and spin populations come from the DFT code's own form of intrinsic atomic orbitals, and bond orders are Wiberg–Mayer indices in similar orbitals.", "spin_orbit_coupling": "Only degenerate radicals' first-order lowering is counted, from their PBE0 orbitals, or for a free atom from the DFT code's built-in PBE atom."}, "check_against_measurements": "On 30 measured exchange enthalpies (nearly all the mean, per ligand, of replacing all of a centre's halides, methyls or hydrides with HF or water), ωB97M-V is off by a mean of 5 kJ/mol (11%), and passes the marks that were set beforehand. Its changes between like molecules are 19% off, and 58 of the 58 clear ones have the right sign. The other methods' mean errors are PBE0-D3(BJ) 15% on 32, r²SCAN-D4 10% on 32, ωB97M(2) 9.7%, CCSD(T) 7.6%. Cases that the two ωB97M functionals were probably fitted to don't count for those.", "check_of_the_search": "Of 139 random reactions that were searched again, with 2.5 times the effort and other random starts, 0 of 263 species and 2 of 32 saddles came out over 4 kJ/mol lower. The largest fall in a barrier was 41 kJ/mol (13%). The reaction enthalpies moved by a mean of 0.1 kJ/mol (0.04%). That leaves out 1 whose repeat hadn't ended.", "products_less_reactants": {"enthalpy_at_298_K_kJ_per_mol": {"ωB97M-V": -57.9, "PBE0-D3(BJ)": -52.3, "r²SCAN-D4": -59.5, "ωB97M(2)": -56.9, "CCSD(T)": -58.7}, "agreement": "The 5 values agree on its sign. They span 7 kJ/mol, or 12% of ωB97M-V's.", "its_parts_kJ_per_mol": {"ωB97M-V electronic energy": -45.3, "spin–orbit shift": 0.0, "PBE0-D3(BJ) zero-point energy": -15.1, "heating to 298 K": 2.5}, "PBE0-D3(BJ)_entropy_at_298_K_J_per_mol_K": -36, "ωB97M-V_Gibbs_energy_at_1_bar_kJ_per_mol": {"298 K": -47, "500 K": -41, "700 K": -36}, "D3(BJ)_dispersion's_part_of_PBE0's_value_kJ_per_mol": -5.6}, "barrier": {"path": "One step, in the reactant's spin, in which one molecule of the co-reactant binds to the centre, and passes a hydrogen to the leaving ligand's donor atom. No other mechanism was searched, and one may be faster. Any complex of the two reactants isn't calculated here. Where a Lewis acid meets a base such as NH3 or H2O, the barrier from their complex can be higher by 100 kJ/mol or more.", "search": "It's the lowest found in 32 tries with the learned potential OrbMol-v2, refined in PBE0-D3(BJ). Only the potential's own saddle, which lies close by, was followed downhill to both sides.", "check_against_measurements": "This kind of step is unchecked, as the check had no such case. A check on 9 measured activation energies (of β-hydride elimination from alkyls of B, Al and Ga, and of the decay of SiH4, Si2H6 and GeH4) missed its marks, as only 5 gave a saddle in PBE0. With ωB97M-V added for such saddles, 9 of the same cases give one, and ωB97M-V is off by a mean of 10 kJ/mol (6.3%), and most on Si2H6, whose saddle lies under its products. Its changes between like molecules are 83% off, and too few are clear for a verdict.", "from_the_separate_reactants_to_the_saddle_without_tunnelling": {"enthalpy_at_298_K_kJ_per_mol": {"ωB97M-V": 142.6, "PBE0-D3(BJ)": 126.8, "r²SCAN-D4": 126.6, "ωB97M(2)": 146.3, "CCSD(T)": 147.2}, "agreement": "The 5 values agree on its sign. They span 21 kJ/mol, or 14% of ωB97M-V's.", "its_parts_kJ_per_mol": {"ωB97M-V electronic energy": 149.7, "spin–orbit shift": 0.0, "PBE0-D3(BJ) zero-point energy": -1.0, "heating to 298 K": -6.1}, "PBE0-D3(BJ)_entropy_at_298_K_J_per_mol_K": -165, "ωB97M-V_Gibbs_energy_at_1_bar_kJ_per_mol": {"298 K": 192, "500 K": 225, "700 K": 259}, "D3(BJ)_dispersion's_part_of_PBE0's_value_kJ_per_mol": -10.5}, "saddle_in_PBE0-D3(BJ)": {"imaginary_wavenumber_cm⁻¹": 1337, "breaking": [{"bond": "N–H", "length_Å": 1.279, "order": 0.43}, {"bond": "Si–H", "length_Å": 1.842, "order": 0.27}], "forming": [{"bond": "H–H", "length_Å": 1.049, "order": 0.36}, {"bond": "Si–N", "length_Å": 1.874, "order": 0.54}], "moving_hydrogen's_intrinsic_charge_e": 0.24, "centre's_intrinsic_charge_e": 1.2, "atoms_Å": "Si 0.000 0.000 0.000; H -0.794 0.776 -1.470; H 0.619 -0.449 1.287; C 2.662 -0.578 -0.435; N 1.423 -0.067 -0.977; C 1.536 0.157 -2.396; H 3.484 0.132 -0.597; H 2.572 -0.756 0.635; H 2.951 -1.523 -0.916; H 2.326 0.886 -2.618; H 0.600 0.534 -2.805; H 1.794 -0.770 -2.927; C -2.417 -1.168 -0.959; N -1.400 -1.011 0.050; C -1.561 -1.990 1.102; H -2.290 -0.436 -1.754; H -3.419 -1.040 -0.531; H -2.382 -2.171 -1.407; H -0.787 -1.875 1.859; H -1.507 -3.014 0.709; H -2.538 -1.882 1.591; N -0.422 1.766 0.465; H -0.780 1.528 -0.739; H -1.136 1.890 1.172; H 0.357 2.390 0.630"}}, "rates": {"method": "Transition-state theory for this one path, with no tunnelling or recrossing, for a free precursor molecule in 100 Pa of the co-reactant. It's capped where the step or its reverse would outrun the collisions of hard spheres 5 Å across. Where the two bind by over about 90 kJ/mol, most of the precursor can be held as their complex, and reacts more slowly than this. It's the forward rate alone, in the high-pressure limit, so a small molecule at a reactor's pressure can be far slower, and a surface far faster. The rates aren't checked against measurements, and an error of 10 kJ/mol changes one 8-fold at 300 °C. The methods share their entropies, whose error can be tenfold too, and isn't in the spread.", "200 °C": {"log10_of_the_rate_per_s": {"ωB97M-V": -14.4, "PBE0-D3(BJ)": -12.7, "r²SCAN-D4": -12.6, "ωB97M(2)": -14.8, "CCSD(T)": -14.9}, "spread_across_methods_in_powers_of_ten": 2.3, "in_ωB97M-V": {"set_by": "the saddle", "ΔH_kJ_per_mol": 142, "log10_of_the_prefactor_of_exp(−ΔH/RT)_per_s": 1.3}}, "300 °C": {"log10_of_the_rate_per_s": {"ωB97M-V": -11.6, "PBE0-D3(BJ)": -10.1, "r²SCAN-D4": -10.1, "ωB97M(2)": -11.9, "CCSD(T)": -12.0}, "spread_across_methods_in_powers_of_ten": 1.9, "in_ωB97M-V": {"set_by": "the saddle", "ΔH_kJ_per_mol": 143, "log10_of_the_prefactor_of_exp(−ΔH/RT)_per_s": 1.5}}, "400 °C": {"log10_of_the_rate_per_s": {"ωB97M-V": -9.6, "PBE0-D3(BJ)": -8.4, "r²SCAN-D4": -8.4, "ωB97M(2)": -9.9, "CCSD(T)": -9.9}, "spread_across_methods_in_powers_of_ten": 1.6, "in_ωB97M-V": {"set_by": "the saddle", "ΔH_kJ_per_mol": 144, "log10_of_the_prefactor_of_exp(−ΔH/RT)_per_s": 1.6}}}, "species": [{"species": "SiH2(NMe2)2", "name": "bis(dimethylamino)silane", "formula": "C4H14N2Si", "spin": "singlet", "starts_relaxed": {"by the learned potential": 32, "by DFT, until clearly higher": 2}, "in_PBE0-D3(BJ)": {"bonds_to_the_centre": [{"ligand": "H", "count": 2, "distances_Å": {"Si–H": 1.493}, "bond_order": 0.88, "relaxed_force_constant_N_per_m": 268, "ligand's_intrinsic_charge_e": -0.18}, {"ligand": "NMe2", "count": 2, "distances_Å": {"Si–N": 1.713}, "bond_order": 0.87, "relaxed_force_constant_N_per_m": 427, "ligand's_intrinsic_charge_e": -0.35}], "angles_degrees": {"H–Si–H": [109], "H–Si–N": [103, 116], "N–Si–N": [110]}, "centre's_charge_e": {"intrinsic": 1.05, "Bader": 2.95}, "dipole_moment_D": 0.87, "highest_filled_level_eV": -6.24, "orbital_gap_eV": 6.02, "zero_point_energy_kJ_per_mol": 479.2, "entropy_at_298_K_J_per_mol_K": 412, "strongest_harmonic_infrared_bands_[cm⁻¹,km/mol]": [[916, 303], [1028, 189], [2161, 188], [2984, 393], [3022, 185]], "atoms_Å": "Si 0.000 0.000 0.000; H -1.161 -0.906 -0.244; H -0.040 1.107 -1.000; C 2.685 -0.578 0.168; N 1.348 -1.052 -0.088; C 1.298 -2.361 -0.685; H 2.652 0.399 0.652; H 3.223 -1.263 0.835; H 3.275 -0.484 -0.754; H 1.792 -3.102 -0.045; H 0.263 -2.674 -0.826; H 1.795 -2.391 -1.665; C -0.369 2.203 1.655; N 0.015 0.824 1.501; C 0.128 0.107 2.746; H 0.354 2.742 2.279; H -0.408 2.696 0.683; H -1.355 2.310 2.127; H 0.457 -0.917 2.563; H -0.825 0.070 3.291; H 0.866 0.581 3.406"}}, {"species": "NH3", "name": "ammonia", "formula": "H3N", "smiles": "N", "spin": "singlet"}, {"species": "SiH(NH2)(NMe2)2", "name": "aminobis(dimethylamino)silane", "formula": "C4H15N3Si", "spin": "singlet", "starts_relaxed": {"by the learned potential": 32, "by DFT, until clearly higher": 3}, "in_PBE0-D3(BJ)": {"bonds_to_the_centre": [{"ligand": "H", "count": 1, "distances_Å": {"Si–H": 1.487}, "bond_order": 0.86, "relaxed_force_constant_N_per_m": 275, "ligand's_intrinsic_charge_e": -0.19}, {"ligand": "NH2", "count": 1, "distances_Å": {"Si–N": 1.713}, "bond_order": 0.87, "relaxed_force_constant_N_per_m": 400, "ligand's_intrinsic_charge_e": -0.36}, {"ligand": "NMe2", "count": 2, "distances_Å": {"Si–N": 1.72}, "bond_order": 0.83, "relaxed_force_constant_N_per_m": 411, "ligand's_intrinsic_charge_e": -0.37}], "angles_degrees": {"H–Si–N": [104, 119], "N–Si–N": [105, 121]}, "centre's_charge_e": {"intrinsic": 1.3, "Bader": 3.06}, "dipole_moment_D": 0.52, "highest_filled_level_eV": -5.82, "orbital_gap_eV": 5.6, "zero_point_energy_kJ_per_mol": 528.4, "entropy_at_298_K_J_per_mol_K": 438, "strongest_harmonic_infrared_bands_[cm⁻¹,km/mol]": [[883, 167], [924, 238], [1027, 257], [2978, 366], [3018, 223]], "atoms_Å": "Si 0.000 0.000 0.000; H -1.017 -1.085 0.021; N 0.161 0.967 -1.405; H -0.536 1.658 -1.626; H 0.589 0.590 -2.233; C 1.584 -2.118 0.787; N 1.497 -0.836 0.136; C 2.770 -0.170 0.023; H 0.600 -2.585 0.844; H 2.245 -2.795 0.230; H 1.982 -2.040 1.809; H 3.475 -0.768 -0.569; H 2.652 0.796 -0.470; H 3.234 0.003 1.005; C -1.311 0.626 2.346; N -0.531 1.084 1.226; C 0.100 2.359 1.459; H -2.116 1.335 2.578; H -1.772 -0.338 2.121; H -0.707 0.508 3.257; H 0.683 2.660 0.588; H 0.773 2.335 2.328; H -0.650 3.138 1.649"}}, {"species": "H2", "name": "hydrogen", "formula": "H2", "smiles": "[H][H]", "spin": "singlet"}], "run_times": ["search over shapes, conformers and spins, with the learned potential OrbMol-v2, 4 runs (2 to 23 atoms): 10 to 83 s each on 4 vCPUs (AMD EPYC, Intel Xeon).", "PBE0-D3(BJ) relaxations and vibrations, in the DFT code, 2 runs (21 to 23 atoms): 66 to 99 s each on 8 vCPUs (AMD EPYC).", "single points in four functionals, with PBE0's charges and bond orders, in the DFT code, 3 runs (21 to 25 atoms): 60 to 114 s each on 8 vCPUs (AMD EPYC).", "PBE0-D3(BJ) relaxations and vibrations, in the DFT code, 2 runs (2 to 4 atoms): 3 to 7 s each on 4 vCPUs (AMD EPYC).", "single points in four functionals, with PBE0's charges and bond orders, in the DFT code, 2 runs (2 to 4 atoms): 10 to 15 s each on 4 vCPUs (AMD EPYC).", "CCSD(T) in a triple-zeta basis, and MP2 in a quadruple-zeta one, in the DFT code (21 atoms): 184 s on 16 vCPUs (AMD EPYC).", "CCSD(T) in a triple-zeta basis, and MP2 in a quadruple-zeta one, in the DFT code, 2 runs (2 to 4 atoms): 3 s each on 4 vCPUs (AMD EPYC).", "CCSD(T) in a triple-zeta basis, and MP2 in a quadruple-zeta one, in the DFT code, 2 runs (23 to 25 atoms): 165 to 460 s each on 32 vCPUs (AMD EPYC).", "search for the saddle point, with the learned potential OrbMol-v2 (25 atoms): 383 s on 4 vCPUs (AMD EPYC).", "PBE0-D3(BJ) saddle search and vibrations, in the DFT code (25 atoms): 123 s on 8 vCPUs (AMD EPYC)."]}